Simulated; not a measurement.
{"formula": "MoN", "space_group": "P-6m2", "property": "dilute substitutional solute", "of": {"solute": "Sr", "on_the_site_of": "Mo"}, "method": {"name": "r²SCAN supercell, relaxed in a fixed cell and corrected for its strain", "program": "dft", "known_error": "In pure non-magnetic metals, plain r²SCAN missed 22 measured heats of solution by 0.13 eV on average and up to 0.5, 32 changes of volume by 0.6 Å³ and up to 3.8, with transition metals' the worst, and 18 bindings with a vacancy by 0.07 eV and up to 0.2, and all three heats at saturation were 0.3 to 0.7 eV too high; no compound was checked."}, "notes": ["One atom of Sr took the place of one of Mo in a supercell of 64 atoms that repeats every 9.5 Å, and the atoms were relaxed in the fixed cell."], "caution": "The crystal's structure or ground state is in some doubt; see the notes after the results.", "structure": {"cell": {"a": 2.862, "c": 2.84}, "sites": [["Mo", "1a", 0, 0, 0], ["N", "1d", "1/3", "2/3", 0.5]], "relaxed_in": "r²SCAN", "starting_structure": "a calculated one from the Open Quantum Materials Database"}, "values": {"replaces": "Mo", "heat_of_solution_from_its_element_eV": 0.94, "chemical_potential_of_the_replaced_atom_for_that_heat_from_its_element_eV": 0.0, "heat_of_solution_at_saturation_eV": 2.81, "change_of_volume_Å3_per_solute_atom": 10.2}, "ground_state": {"method": "r²SCAN", "program": "dft", "energy_above_hull_meV_per_atom": 140, "magnetic_order": "none"}, "notes_on_the_results": {"notes": ["Its heat of solution on Mo is 0.94 eV, counted from fcc Sr (space group Fm-3m, ferromagnetic in r²SCAN, unlike the real metal; the moments lower that metal by about 8 meV per Sr atom). By these energies the host lies above a mixture of other phases, and so can't grow in equilibrium. The conditions that those would set stand in for its growth, with a chemical potential, counted from the element at 0 K, of 0.00 eV for Mo. At saturation the heat on Mo is 2.81 eV, with chemical potentials, counted from the elements at 0 K, of −1.87 eV for Sr and 0.00 eV for Mo, in equilibrium with elemental Mo, solid Mo₅N₆ (structure by analogy) and solid Sr₂Mo₆N₉ from our own calculations. That heat depends on how stable solid Mo₅N₆ and solid Sr₂Mo₆N₉ really are, for which only a predicted structure was used. The higher the heat at saturation, the less dissolves there. The other elements' sites weren't calculated, and may be cheaper. The host lies 140 meV per atom above its competing phases of other formulas, and is taken as level with them for the chemical potentials, which is a convention: setting them by the host and some of those phases could move a heat by many times that much.", "Relaxing moves the nearest atoms: 6 N by 0.17 Å outwards. The Sr stays on the site, and as nearest neighbours has 6 N at 2.35 Å. By the cell's stress and the host's bulk modulus, each atom of Sr would swell the crystal by 10.2 Å³, or 101% of a mean atom's volume. For the fixed cell's strain, 0.12 eV has been taken off its energy there. For a large misfit, larger cells changed the heats by up to 0.2 eV in our three tests, and may change them by more. This state has no moments, and no run started with one on the solute.", "No site between the atoms was calculated. The cell was relaxed again after the Sr had been pushed 0.3 Å off its place, so that no symmetry could hold it. That gained no more than 0.02 eV. A lower form may still have been missed. Zero-point motion and the entropy of vibrations are left out.", "The remaining notes are on the crystal's structure and ground state.", "Another structure of this formula, a measured one (COD 1532798) in space group P6_3mc, lies 107 meV per atom below the crystal."]}, "run_times": {"this_property": ["Choice of a supercell: 4 s on 16 vCPUs (AMD EPYC).", "r²SCAN single point (2 atoms, 6,912 k-points): 7 s on 4 vCPUs (Intel Xeon 6975P-C).", "r²SCAN single point, 2 runs (2 atoms, 6,912 k-points): 12 to 14 s each on 4 vCPUs (AMD EPYC).", "r²SCAN single point, 2 runs (64 atoms): 45 s (3×3×3 k-mesh, spin-polarised) and 94 s (6×6×6 k-mesh) on 16 vCPUs (AMD EPYC).", "r²SCAN relaxation in a fixed cell, 3 runs (64 atoms, 3×3×3 k-mesh): from 31 s (4 steps) to 60 s (7 steps) on 16 vCPUs (AMD EPYC), summing to 2.2 min.", "Together these used 76 vCPU-minutes.", "Its runs, timed or not, include those on the perfect crystal, but not any shared ones behind its elements' energies and its competing phases."]}}